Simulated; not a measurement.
{"formula": "PdPb2", "space_group": "I4/mcm", "property": "relaxed structure and ground state", "method": {"name": "vdW-DF3-opt2", "program": "VASP 6.6.1", "in_general": "The crystal is relaxed with density functional theory in VASP, a plane-wave PAW code, using vdW-DF3-opt2, a nonlocal van der Waals functional, with spin. DFT starts from a learned potential's guess (PET-MAD or PET-OMat) where that lies near the starting structure, and from the starting structure too where the guess goes far. A few collinear magnetic orders are tried wherever a moment survives, and the relaxation keeps the starting symmetry unless such an order lowers it. All this is at 0 K, for perfectly ordered crystals, without zero-point energy, spin–orbit coupling or a Hubbard U. VASP gives the energies, forces and stresses, and our own optimiser moves the atoms and the cell, with the stress corrected for the finite cutoff."}, "values": {"volume_Å3_per_atom": 23.64, "density_g_per_cm3": 12.19, "formation_energy_eV_per_atom": -0.191, "band_gap_eV": 0.0, "magnetic_order": "none"}, "structure": {"cell": {"a": 6.948, "c": 5.877}, "sites": [["Pd", "4a", 0, 0, 0.25], ["Pb", "8h", 0.1626, 0.6626, 0]], "relaxed_in": "vdW-DF3-opt2", "starting_structure": "a measured one from the Crystallography Open Database", "before_relaxation": {"space_group": "I4/mcm", "cell": {"a": 6.865, "c": 5.844}, "sites": [["Pd", "4a", 0, 0, 0.25], ["Pb", "8h", 0.1636, 0.6636, 0]]}}, "measured": ["Measured at an unlisted temperature: a = 6.865 Å and c = 5.844 Å (Havinga et al., Journal of the Less-Common Metals 27, 169, 1972; COD 1524520). The relaxed volume is 3.0% larger. In the measured cell, the relaxed fractional coordinates put every atom within 0.01 Å of its measured place."], "notes_on_the_results": {"notes": ["Relaxed PdPb₂: space group I4/mcm, 6 atoms in the primitive cell, 23.64 Å³ per atom, 12.19 g/cm³", "Neighbours: Pd has 2 Pd at 2.94 Å and 8 Pb at 2.99 Å. Pb has 4 Pd at 2.99 Å and 11 Pb at 3.20 to 3.71 Å.", "Formation energy: −0.191 eV per atom, from fcc Pd (space group Fm-3m, ferromagnetic in vdW-DF3-opt2, unlike the real metal) and fcc Pb (space group Fm-3m).", "Magnetism: no moments. No lower state came from starting with parallel spins.", "Band gap (vdW-DF3-opt2): none, so it is a metal. The density of states at the Fermi level, averaged over about 0.1 eV, is 0.53 per eV per atom."]}, "run_times": {"this_calculation": ["VASP, vdW-DF3-opt2 single point, 4 runs (6 atoms): from 38 s (32 k-points, spin-polarised, light settings) to 78 s (7×7×7 k-mesh) on 16 vCPUs, summing to 4.1 min.", "The learned potential PET-OMat, finite-difference Hessian to precondition DFT's relaxation, 2 runs (6 atoms): 9 s each on 4 vCPUs (Intel Xeon).", "VASP, vdW-DF3-opt2 relaxation, 2 runs (6 atoms): 2.0 min (144 k-points, 3 steps) and 5.5 min (7×7×7 k-mesh, 4 steps) on 16 vCPUs.", "VASP, vdW-DF3-opt2 single point with band energies (6 atoms, 7×7×7 k-mesh, bands at 95 k-points): 2.1 min on 16 vCPUs (Intel Xeon).", "Together these used 3.7 vCPU-hours."]}}